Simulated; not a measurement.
{"formula": "LaNi2GeP", "space_group": "I4mm", "property": "plasma frequency and Fermi velocity", "method": {"name": "r²SCAN", "program": "The DFT code and BoltzTraP2 26.3.1", "known_error": "In our tests on 28 metals, its plasma frequencies missed the measured ones by 13% in the median and were mostly too high, most of all in the magnets Fe and FeSn, at 1.7 and 2.6 times the measured."}, "notes": ["BoltzTraP2 interpolated the bands from 264 irreducible k-points. The sums over the Fermi surface are at 300 K, without spin–orbit coupling. The plasma frequency is Drude's, unscreened. All electrons are taken to have one mean free path λ, which isn't calculated. Correlations that make electrons heavier are left out."], "structure": {"cell": {"a": 4.075, "c": 9.839}, "sites": [["La", "2a", 0, 0, 0], ["Ni", "4b", 0, 0.5, 0.2416], ["Ge", "2a", 0, 0, 0.3652], ["P", "2a", 0, 0, 0.636]], "relaxed_in": "r²SCAN", "starting_structure": "a calculated one from the Materials Project"}, "values": {"plasma_frequency_eV": 4.51, "rms_fermi_velocity_1e5_m_per_s": 5.16, "resistivity_times_mean_free_path_1e-16_ohm_m2": 13.2, "lowest_plasma_frequency_eV": 3.93, "highest_plasma_frequency_eV": 5.5, "resistivity_times_mean_free_path_along_best_axis_1e-16_ohm_m2": 10.3, "resistivity_times_mean_free_path_along_worst_axis_1e-16_ohm_m2": 15.5}, "ground_state": {"method": "r²SCAN", "program": "dft", "energy_above_hull_meV_per_atom": 30, "magnetic_order": "none"}, "notes_on_the_results": {"notes": ["The plasma frequency is 3.93 eV in the ab plane and 5.50 along c, with a root mean square of 4.51. On their own k-mesh, these sums have 0.48 states per eV and atom at the Fermi level.", "The resistivity times λ is 15.5 × 10⁻¹⁶ Ω m² in the ab plane and 10.3 along c, with a harmonic mean of 13.2.", "The remaining notes are on the crystal's structure and ground state.", "The crystal lies 30 meV per atom above another structure of this formula, one from OQMD in space group P4/nmm."]}, "run_times": {"this_property": ["r²SCAN single point with band energies, 3 runs (5 atoms, 512 k-points): from 11 s (bands at 89 k-points) to 24 s (bands at 320 k-points) on 4 vCPUs (AMD EPYC), summing to 56 s.", "BoltzTraP2, band interpolation and Boltzmann transport, 2 runs (5 atoms, 4 bands): 5 s (89 irreducible k-points) and 8 s (264 irreducible k-points) on 4 vCPUs (Intel Xeon).", "Together these used 4.6 vCPU-minutes."]}}